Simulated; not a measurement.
{"formula": "RbYTe2", "space_group": "P6_3/mmc", "property": "dielectric response", "method": {"name": "r²SCAN perturbation theory for the field, and r²SCAN+rVV10 finite displacements for the vibrations, at 0 K", "program": "dft", "known_error": "In our tests against measurements, in r²SCAN, electronic permittivities of main-group and closed-shell compounds were typically 4% too high (65 crystals), and static ones under 20 were 4% off (85, mostly measured at room temperature)."}, "notes": ["The indices and the reflectance, at normal incidence, hold well below the gap and above the vibrations, and the polarisability is by Clausius and Mossotti's relation. A single permittivity is a mean over directions, and the single index and the reflectance follow from the mean electronic permittivity. The principal indices are listed lowest first, and the birefringence is their spread.", "Tensors have x along a and y in the plane of a and b, and a Born tensor is that of the atom at its site's listed position, with a row for each direction of the field.", "The listed frequencies are harmonic, at Γ and transverse, with each degenerate set given once. Stability away from Γ wasn't calculated.", "The values leave out spin–orbit coupling.", "The remaining notes are on the crystal's structure and ground state.", "The gap in r²SCAN+rVV10 is typically 20 to 30% too narrow, by our tests.", "With spin–orbit coupling a gap in r²SCAN+rVV10 is usually too narrow, so it needn't be nearer the real one than the gap without."], "structure": {"cell": {"a": 4.48, "c": 16.929}, "sites": [["Rb", "2c", "1/3", "2/3", 0.25], ["Y", "2a", 0, 0, 0], ["Te", "4f", "1/3", "2/3", 0.6009]], "relaxed_in": "r²SCAN+rVV10", "starting_structure": "a calculated one from the Materials Project"}, "values": {"static_permittivity": 11.1, "electronic_permittivity": 5.8, "ionic_permittivity": 5.31, "refractive_index": 2.41, "principal_refractive_indices": [2.184, 2.514, 2.514], "birefringence": 0.33, "reflectance_below_the_gap": 0.171, "electronic_polarisability_Å3_per_formula_unit": 21.6, "static_permittivity_tensor": [[12.9, 0, 0], [0, 12.9, 0], [0, 0, 7.53]], "electronic_permittivity_tensor": [[6.32, 0, 0], [0, 6.32, 0], [0, 0, 4.77]], "born_charges_e": [{"site": "Rb", "mean": 1.28, "tensor": [[0.97, 0, 0], [0, 0.97, 0], [0, 0, 1.89]]}, {"site": "Y", "mean": 3.38, "tensor": [[4.25, 0, 0], [0, 4.25, 0], [0, 0, 1.63]]}, {"site": "Te", "mean": -2.33, "tensor": [[-2.61, 0, 0], [0, -2.61, 0], [0, 0, -1.76]]}], "infrared_active_frequencies_cm-1": [70, 100, 129, 183], "permittivity_that_each_adds": [0.13, 0.74, 4.25, 0.18], "other_optical_frequencies_cm-1": [31, 52, 56, 85, 94, 98, 121, 128, 136, 195], "highest_polar_longitudinal_frequency_cm-1": 195}, "ground_state": {"method": "r²SCAN+rVV10", "program": "dft", "energy_above_hull_meV_per_atom": 0, "magnetic_order": "none"}, "notes_on_the_results": {"notes": ["Of the 5.31 that the ions add to the mean permittivity, 4.25 comes from the vibration at 129 cm⁻¹ (kinetic energy 69% Y and 30% Te) and 0.74 from that at 100 cm⁻¹ (79% Rb and 20% Te). The lowest vibration that adds 0.1 or more is at 70 cm⁻¹ (79% Rb, 11% Te and 10% Y), and adds 0.13. The polar vibrations' mean frequency, weighted by what each adds and taken over inverse squares, is 121 cm⁻¹.", "The lowest optical vibration's kinetic energy is 71% Te and 29% Y, and the highest one's 73% Y and 27% Te.", "The structure's symmetry forbids piezoelectricity."]}, "run_times": {"this_property": ["r²SCAN+rVV10 finite-difference Γ-point phonons with their ground state (8 atoms, 72 k-points): 23 s on 16 vCPUs (AMD EPYC).", "r²SCAN DFPT permittivity and Born charges with their ground state (8 atoms, 72 k-points, 128-point k-mesh for the density and further k-points of its own for the field's response): 23 s on 16 vCPUs (AMD EPYC).", "Together these used 12 vCPU-minutes."]}}